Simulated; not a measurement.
{"property": "core-level binding energies and their shifts (XPS)", "surface": "Si₀.₅Ge₀.₅(100), with OH on each dimer's Si and H on its Ge, on alternate sides of the row", "species": "AcOH (acetic acid), after a reaction on the surface. 1 of its O is bonded to 1 Si of the surface; 1 of its C is bonded to 1 Ge of the surface. It has gone into one of the slab's bonds. Within the slab 1 Ge–Si bond opened.", "structure_from": "r²SCAN+rVV10 in our DFT code relaxed it, after a search with a learned potential. That search was for the whole adsorbate and met this product on the way, so other products may lie lower, and the barrier to it wasn't calculated. In that functional it lies at -1.08 eV from the clean slab and the free adsorbate.", "series": ["Core levels of the products of the adsorption of AcOH on the hydroxylated (100) faces of Si and Ge, changing the share of Ge", "Core levels of the products of the adsorption of AcOH on Si₀.₅Ge₀.₅(100), changing how the surface is ended"], "slab": "The slab was cut from the bulk crystal, with 7 atomic layers and an H-capped back. The lowest 2 layers and their H are held. The best arrangements from annealing with the learned potential PET-MAD-S were at most 0.01 eV lower in DFT. Here its cell has 28 Si, 28 Ge, 28 H, 6 O and 2 C in all, on 1.22 nm², which makes 0.82 of the added species per nm². The alloy is one random arrangement, with each layer half Ge and every dimer Si–Ge, whereas Ge gathers at a real face.", "definition": "A binding energy is the energy that takes one electron out of that atom's core shell, with the other electrons relaxed and the nuclei held, as in the main line of an X-ray photoelectron spectrum (XPS). It counts from the clean face's vacuum level, with the substrate's own lines held where they are on the clean face, as spectra are aligned in practice. A measured spectrum counts from the sample's Fermi level, and so lies several eV lower, so it's the distances between the lines here, the substrate's included, that compare with one. A shift is this line less the other, so that a positive one is a higher binding energy. Its initial-state part is the change in the depth of the shell's Kohn–Sham level without a hole, and its final-state part is the rest, which is negative where the hole is better screened. Satellites, multiplets and vibrations are left out.", "method": "Plane-wave PAW DFT in VASP 6.6.1, in r²SCAN, HSE06 and PBEsol, all on that one structure, with a cutoff of 450 eV, real-space projectors, Gaussian smearing of 0.05 eV, a shifted 2×2 mesh, and the Coulomb kernel cut off across the vacuum. The PAW files are Si_GW, Ge_d, H, O and C. Each energy is the difference of two self-consistent total energies, with and without the hole (ΔSCF). The hole is spherical and has no spin, and the rest of the core is frozen. The runs have no spin. The electron leaves the slab. Our own classical correction turns the thin slab, with a hole in every cell, into a thick solid with one hole. It treats the hole as a charge in a layered dielectric (after Komsa and Pasquarello, Phys. Rev. Lett. 110, 095505, 2013), whose permittivity is the slab's own answer to a field in r²SCAN. With a hole the bands' fillings are held, with few or no empty bands, so VASP's warnings of too few bands and of their order are expected. The energy is minimised until a step gains under 3 meV, or for at most 16 steps (twice, if those still gain over 30), in PBEsol from the ground state's orbitals, and then in each other functional from the last one's. That aims at the state which grows out of the ground state, though where the hole pulls an empty level down, electrons can drift into it. Ge's 3d shell is in the valence, so a hole in its 3p shell stands in for one in 3d. HSE06 took one point of that mesh, plus r²SCAN's change from there to the whole mesh. Charges are Bader's, from critic2, and count the hole's own. They're only a rough guide to a shift, since a hole makes its atom's basin swell, and the border between two atoms of one element moves easily. So a species' gain of Bader electrons overstates what the hole draws from the slab, most of all where its atom is bonded to the surface. A bond here is a distance within about 0.4 Å of the sum of two covalent radii.", "scale": "The calculation gives only differences, so each functional is made to match one measured line of each element, which no shift depends on: O 1s at 539.9 eV in H2O gas (as given by Ozaki et al., 2016); C 1s at 290.84 eV in CH4 gas (as given by Wang and Chong, 2025); Si 2p3/2 at 107.1 eV in SiH4 gas (our estimate from the 107.3 eV that Ozaki et al., 2016 give for Si 2p, which we take for the doublet's centre); Ge 3d5/2 at 36.85 eV in GeH4 gas (our estimate from the unresolved doublet's 36.9 eV in Perry and Jolly, 1973, on a later calibration).", "known_errors": "Our lab check was on bare and ended faces of Si, Ge, diamond and SiC, small organic molecules on Si and Ge, and bare III–V faces. r²SCAN missed 31 measured shifts between two lines of one element in one sample by 0.12 eV on average, or 25% of their mean size (HSE06 by 0.12 eV and PBEsol by 0.14 eV), and by 0.6 at most, and had the right sign in 24 of the 25 of 0.2 eV or more. It missed 6 distances between lines of unlike elements by 0.17 eV on average, or 0.06% (HSE06 by 0.16 eV and PBEsol by 0.24 eV), and by 0.3 at most. In a change of those from one species or surface to another it missed by 0.23 eV, or 25% of the changes' mean size. That met our own marks. On the molecules by which we chose the PAW files, r²SCAN's shifts differed on average from those of all-electron PySCF, whose whole core relaxes, by 0.03 eV for O (2%; 8 molecules; 0.05 eV in the final-state part alone), 0.05 eV for C (1%; 10 molecules; 0.03 eV in the final-state part alone), 0.18 eV for Si (7%; 6 molecules; 0.11 eV in the final-state part alone) and 0.04 eV for Ge (1%; 5 molecules; 0.10 eV in the final-state part alone). In tests on a few insulators and semiconductors, a line moved by 0.03 eV on average and 0.16 at most with the holes twice as far apart, at the same coverage (21 holes, in PBEsol); by 0.03 eV on average and 0.10 at most with a thicker slab (9 holes, in PBEsol); by 0.01 eV on average and 0.08 at most with a finer k-mesh (15 holes, in PBEsol); by 0.03 eV on average and 0.13 at most with a cutoff of 600 eV and exact projectors (9 holes, in r²SCAN). Between our thin slabs of one compound, the distance of the substrate's own lines from each other varies by up to about 0.4 eV (0.7 in SrTiO₃). No shift of a surface species from a free molecule was checked against measurements, and such a one also has the error of the face's vacuum level. The lines are for this coverage, and include the field of the species in the other cells. In three PBEsol tests outside metals, a quarter of the coverage moved a line by 0.14 to 0.37 eV, or 14 to 27% of the species' change to the vacuum level. A line also depends on its structure: bonds 0.02 Å shorter moved one molecule's Hf 4f by 0.22 eV.", "substrate": {"about": "Its own lines are of a hole on one atom near the clean slab's middle, which is only 6 Å under its outermost atoms, moved by their initial-state shifts to the mean of that element's atoms there.", "binding_energy_eV": {"Si 2p3/2": {"r²SCAN": 103.64, "HSE06": 103.74, "PBEsol": 103.76}, "Ge 3d5/2": {"r²SCAN": 33.32, "HSE06": 33.42, "PBEsol": 33.37}}, "standard_deviation_of_those_atoms'_levels_in_r²SCAN_eV": {"Si": 0.15, "Ge": 0.1}, "electronic_permittivity_in_the_slab's_middle_in_r²SCAN": 12.1, "change_of_the_vacuum_level_from_the_clean_face's_in_r²SCAN_eV": -0.16}, "lines": [{"line": "O 1s", "atom": "O1", "which_is": "O in C2H4O2, bonded to C, and to Si of the surface", "atoms_like_it_with_itself": 1, "bond_lengths_ang": {"C": [1.4], "surface Si": [1.66]}, "height_over_the_clean_face's_outermost_heavy_atom_ang": -0.4, "binding_energy_eV": {"r²SCAN": 536.28, "HSE06": 536.23, "PBEsol": 536.33}, "shifts": [{"from": "free AcOH's O bonded to C", "eV": {"HSE06": -1.96, "PBEsol": -1.93}, "initial-state_part_in_r²SCAN_eV": 0.72, "final-state_part_in_r²SCAN_eV": -2.63}], "in_r²SCAN": {"bader_charge_without_and_with_the_hole_e": [-1.42, -0.83], "species'_gain_of_bader_electrons_with_the_hole": 0.35, "correction_for_the_hole's_images_already_included_eV": 2.51}}, {"line": "C 1s", "atom": "C2", "which_is": "C in C2H4O2, bonded to 2 O and C, and to Ge of the surface", "atoms_like_it_with_itself": 1, "bond_lengths_ang": {"O": [1.4, 1.43], "C": [1.51], "surface Ge": [2.03]}, "height_over_the_clean_face's_outermost_heavy_atom_ang": 0.0, "binding_energy_eV": {"r²SCAN": 291.77, "HSE06": 291.88, "PBEsol": 291.8}, "shifts": [{"from": "free AcOH's C bonded to 2 O and C", "eV": {"r²SCAN": -3.49, "HSE06": -3.59, "PBEsol": -3.37}, "initial-state_part_in_r²SCAN_eV": -0.21, "final-state_part_in_r²SCAN_eV": -3.28}], "in_r²SCAN": {"bader_charge_without_and_with_the_hole_e": [0.79, -0.08], "species'_gain_of_bader_electrons_with_the_hole": 0.52, "correction_for_the_hole's_images_already_included_eV": 2.58}}, {"line": "O 1s", "atom": "O3", "which_is": "O in C2H4O2, bonded to H and C", "atoms_like_it_with_itself": 1, "bond_lengths_ang": {"H": [0.97], "C": [1.43]}, "hydrogen_bonds": ["accepted from O, 2.17 Å from the H"], "height_over_the_clean_face's_outermost_heavy_atom_ang": 0.3, "binding_energy_eV": {"r²SCAN": 537.59, "HSE06": 537.57, "PBEsol": 537.58}, "shifts": [{"from": "free AcOH's O bonded to H and C", "eV": {"r²SCAN": -2.55, "HSE06": -2.57, "PBEsol": -2.56}, "initial-state_part_in_r²SCAN_eV": -0.34, "final-state_part_in_r²SCAN_eV": -2.21}], "in_r²SCAN": {"bader_charge_without_and_with_the_hole_e": [-1.21, -0.73], "species'_gain_of_bader_electrons_with_the_hole": 0.29, "correction_for_the_hole's_images_already_included_eV": 2.67}}, {"line": "C 1s", "atom": "C4", "which_is": "C in C2H4O2, bonded to 3 H and C", "atoms_like_it_with_itself": 1, "bond_lengths_ang": {"H": [1.09, 1.09, 1.1], "C": [1.51]}, "height_over_the_clean_face's_outermost_heavy_atom_ang": 1.3, "binding_energy_eV": {"r²SCAN": 289.39, "HSE06": 289.41, "PBEsol": 289.38}, "shifts": [{"from": "free AcOH's C bonded to 3 H and C", "eV": {"r²SCAN": -2.18, "HSE06": -2.2, "PBEsol": -2.18}, "initial-state_part_in_r²SCAN_eV": -0.33, "final-state_part_in_r²SCAN_eV": -1.85}], "in_r²SCAN": {"bader_charge_without_and_with_the_hole_e": [-0.01, -1.1], "species'_gain_of_bader_electrons_with_the_hole": 0.26, "correction_for_the_hole's_images_already_included_eV": 2.9}}, {"line": "Si 2p3/2", "atom": "Si5", "which_is": "surface Si bonded to O, Si and Ge, and to O of the species", "atoms_like_it_with_itself": 1, "bond_lengths_ang": {"O": [1.65], "Si": [2.35], "Ge": [2.4], "species O": [1.66]}, "height_over_the_clean_face's_outermost_heavy_atom_ang": -1.4, "binding_energy_eV": {"r²SCAN": 105.28, "HSE06": 105.37, "PBEsol": 105.23}, "shifts": [{"from": "the substrate's own line", "eV": {"r²SCAN": 1.65, "HSE06": 1.63, "PBEsol": 1.47}, "initial-state_part_in_r²SCAN_eV": 0.88, "final-state_part_in_r²SCAN_eV": 0.77}], "in_r²SCAN": {"bader_charge_without_and_with_the_hole_e": [1.74, 1.11], "correction_for_the_hole's_images_already_included_eV": 2.34}}, {"line": "Ge 3d5/2", "atom": "Ge6", "which_is": "surface Ge bonded to H and 2 Ge, and to C of the species", "atoms_like_it_with_itself": 1, "bond_lengths_ang": {"H": [1.55], "Ge": [2.42, 2.44], "species C": [2.03]}, "height_over_the_clean_face's_outermost_heavy_atom_ang": -1.4, "binding_energy_eV": {"r²SCAN": 33.86, "HSE06": 33.96, "PBEsol": 33.87}, "shifts": [{"from": "the substrate's own line", "eV": {"r²SCAN": 0.54, "HSE06": 0.53, "PBEsol": 0.5}, "initial-state_part_in_r²SCAN_eV": 0.22, "final-state_part_in_r²SCAN_eV": 0.32}], "in_r²SCAN": {"bader_charge_without_and_with_the_hole_e": [0.63, 0.4], "correction_for_the_hole's_images_already_included_eV": 2.37}}], "agreement_of_the_functionals": {"shifts_whose_sign_they_agree_on": 6, "shifts_whose_sign_they_disagree_on": 0, "their_mean_span": "0.09 eV, or 4% of the shifts' mean size"}, "clean_face's_top_atoms'_binding_energies_in_r²SCAN_eV": ["O bonded to H and Si, 0.0 Å deep: 536.54", "Si bonded to O and 3 Ge, 1.5 Å deep: 104.56", "Ge bonded to H, 2 Ge and Si, 1.5 Å deep: 33.49", "Si bonded to O, Si and 2 Ge, 1.6 Å deep: 104.53", "Si bonded to O, 2 Si and Ge, 1.6 Å deep: 104.51", "Ge bonded to H, 2 Si and Ge, 1.6 Å deep: 33.48", "Ge bonded to H and 3 Si, 1.6 Å deep: 33.52", "Ge bonded to Si and 3 Ge, 2.7 Å deep: 33.27"], "structure": {"about": "In Å, with z along the outward normal. The atoms with lines are numbered, and the rest of the species and the slab's nearest atoms follow.", "cell_ang": [[11.067, 0.0, 0.0], [0.0, 11.067, 0.0], [0.0, 0.0, 23.0]], "atoms": ["O1 0.00 0.00 0.00", "C2 0.47 -1.26 0.41", "O3 -0.64 -2.12 0.69", "C4 1.30 -1.04 1.66", "Si5 -1.09 0.64 -1.07", "Ge6 1.53 -2.20 -1.04", "H 0.69 -0.53 2.41", "H 2.17 -0.41 1.43", "H 1.65 -1.99 2.05", "H -1.16 -1.71 1.39", "H 2.49 -3.14 -0.27", "O -2.16 1.54 -0.20", "H -0.92 -4.26 0.84", "H -1.84 2.34 0.23", "Si 0.22 1.99 -2.47", "Ge -2.52 -0.84 -2.30", "Ge 0.08 -3.57 -2.41", "Ge 2.90 -0.71 -2.41", "O 4.16 0.63 0.40", "O -1.32 -4.99 0.35", "H -3.89 -2.43 0.30", "H 4.82 1.15 0.86", "Si -1.75 -4.50 -1.18", "Si 3.78 1.12 -1.15", "Ge -3.48 -2.76 -1.15", "H 3.87 -4.34 0.53"]}, "run_times": ["the ground state of a slab in VASP, in PBEsol and then r²SCAN, with its answer to a field (92 atoms): 810 s on 16 vCPUs (Intel Xeon).", "the ground state of a slab in VASP, in PBEsol and then r²SCAN and then HSE06 (92 atoms): 834 s on 16 vCPUs (Intel Xeon).", "a core hole of a slab in VASP, in PBEsol and then r²SCAN, 6 runs (92 atoms): 309 to 492 s each on 16 vCPUs (AMD EPYC, Intel Xeon).", "a core hole of a slab in VASP, in PBEsol and then r²SCAN and then HSE06, 6 runs (92 atoms): 887 to 1,265 s each on 16 vCPUs (AMD EPYC, Intel Xeon)."]}